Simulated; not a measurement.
{"formula": "CaZn2P2", "space_group": "P-3m1", "property": "the gap, split-off energies, and Rashba and valley splittings of an insulator", "method": {"name": "a study of the band edges with spin–orbit coupling, starting from the crystal as relaxed in r²SCAN", "program": "dft", "settings": {"functional": "r2SCAN"}, "run_in": "r²SCAN with spin–orbit coupling", "as_run": ["The DFT code calculated the crystal again in r²SCAN with spin–orbit coupling, self-consistently and with no atom moved."], "in_general": "The DFT code finds the band edges self-consistently with spin–orbit coupling, on the ground state's structure. A Rashba or other linear coefficient is half the slope at which the spins' branches part, from where time reversal joins them. In r²SCAN, split-off energies lie typically 5% under the measurements in Carrier and Wei (arXiv:cond-mat/0403409). One giant Rashba splitting matches Sakano's photoemission (arXiv:1205.3005). The gaps are too narrow. The DFT code gives the levels and spins. Our own scripts take their differences and slopes, and take the crystal field out of a split-off energy by Hopfield's model."}, "notes": ["The DFT code calculated the crystal again in r²SCAN with spin–orbit coupling, self-consistently and with no atom moved.", "The crystal has an inversion, which with time reversal keeps every level twofold, so no band's spins are split."], "structure": {"cell": {"a": 4.013, "c": 6.812}, "sites": [["Ca", "1a", 0, 0, 0], ["Zn", "2d", "1/3", "2/3", 0.3668], ["P", "2d", "1/3", "2/3", 0.7367]], "relaxed_in": "r²SCAN", "starting_structure": "a measured one from the Crystallography Open Database"}, "values": {"band_gap_with_spin–orbit_coupling_in_r²SCAN_in_eV": 1.1, "split-off_energy_of_the_valence_edge_in_r²SCAN_in_eV": null, "spin_splitting_at_the_valence_edge_in_r²SCAN_in_meV": 0, "linear_coefficient_of_the_valence_edge's_spin_splitting_in_r²SCAN_in_eV_Å": 0, "share_of_Rashba's_pattern_in_the_valence_edge's_spins_in_r²SCAN_in_%": 0, "share_of_the_valence_edge's_spins_on_one_axis_in_r²SCAN_in_%": null, "overall_share_of_the_valence_edge's_spins_on_one_axis_in_r²SCAN_in_%": null, "split-off_energy_of_the_conduction_edge_in_r²SCAN_in_eV": null, "spin_splitting_at_the_conduction_edge_in_r²SCAN_in_meV": 0, "linear_coefficient_of_the_conduction_edge's_spin_splitting_in_r²SCAN_in_eV_Å": 0, "share_of_Rashba's_pattern_in_the_conduction_edge's_spins_in_r²SCAN_in_%": 0, "share_of_the_conduction_edge's_spins_on_one_axis_in_r²SCAN_in_%": null, "overall_share_of_the_conduction_edge's_spins_on_one_axis_in_r²SCAN_in_%": null, "valley_splitting_of_the_valence_edge_in_r²SCAN_in_meV": 0}, "notes_on_the_results": {"notes": ["Band gap with the coupling: 1.10 eV, indirect, from Γ to M, against 1.12 eV without it.", "Without the coupling, the valence edge at Γ has three levels within 102 meV. With it, the second pair of levels there lies 26 meV lower than the first, and the third 123 meV lower. The closest fit to one threefold level has a split-off energy of 46 meV. That doesn't count as a value, since unrelated levels can fit so small an energy by chance.", "Without the coupling, the conduction edge isn't a threefold level that lies clear of the other bands, so it gets no split-off energy."]}, "run_times": {"this_calculation": ["r²SCAN+SOC single point with band energies (5 atoms, 144 k-points, with a search for the band edges over many further k-points): 4 s on 16 vCPUs (AMD EPYC)."]}}